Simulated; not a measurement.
{"formula": "Y5BTe4", "space_group": "I4", "property": "relaxed structure and formation energy", "method": {"name": "r²SCAN+rVV10", "program": "dft"}, "notes": ["A learned potential took the relaxation's first steps, and DFT finished it. No distortion of lower symmetry was looked for, except any that an order of spins or orbitals brings, so the crystal may be unstable against one.", "The values with spin–orbit coupling rest on a further run, with no atom moved. All the others leave it out.", "The hull is built from a list of measured and predicted phases of these elements, in the same method. Most of those were relaxed by a learned potential and then loosely by DFT, which in a few left the potential's cell as it was.", "In our tests the cohesive energies of 22 transition metals missed by 0.4 eV per atom on average, and a compound carries its elements' errors in proportion.", "The states at the Fermi level are averaged over about 0.1 eV.", "A label such as Y1 counts that element's sites, in the structure's order.", "Our list of phases has no other structure of this formula, so none was compared."], "structure": {"cell": {"a": 9.532, "c": 6.008}, "sites": [["Y", "2a", 0, 0, 0], ["Y", "8c", 0.0915, 0.254, 0.4794], ["B", "2a", 0, 0, 0.4656], ["Te", "8c", 0.0877, 0.3083, 0.9797]], "relaxed_in": "r²SCAN+rVV10", "before_relaxation": {"source": "a calculated one from the Alexandria database", "space_group": "I4", "cell": {"a": 9.586, "c": 6.039}, "sites": [["Y", "2a", 0, 0, 0], ["Y", "8c", 0.0917, 0.2521, 0.4715], ["B", "2a", 0, 0, 0.4526], ["Te", "8c", 0.087, 0.309, 0.9721]]}}, "values": {"formation_energy_eV_per_atom": -1.375, "energy_above_hull_meV_per_atom": 37, "cohesive_energy_eV_per_atom": 5.18, "band_gap_eV": 0.0, "states_at_fermi_level_per_eV_per_atom": 0.4, "unenhanced_sommerfeld_coefficient_mJ_per_K2_per_mol_of_atoms": 0.93, "density_g_per_cm3": 5.88, "volume_Å3_per_atom": 27.29, "magnetic_order": "none", "formation_energy_with_spin_orbit_eV_per_atom": -1.368, "band_gap_with_spin_orbit_eV": 0.0, "states_at_fermi_level_with_spin_orbit_per_eV_per_atom": 0.4, "dimensions_of_bonding": 3, "is_polar": true, "nearest_neighbours_Å": {"Y–B": 2.57, "Y–Te": 3.05}, "neighbours": {"Y1": "2 B at 2.80 and 3.21 Å and 4 Te at 3.06 Å [YB₂Te₄ octahedron, uneven bonds]", "Y2": "1 B at 2.57 Å, 5 Te at 3.05 to 3.32 Å and 2 Y at 3.64 Å [YBTe₅ octahedron, angles 78 to 101°]", "B": "6 Y (4 at 2.57, 1 at 2.80 and 1 at 3.21 Å)", "Te": "6 Y at 3.05 to 3.32 Å"}, "lowest_mixture_of_other_formulas": [{"formula": "Y6BTe5", "space_group": "C2/m", "share_of_atoms": 0.96, "formation_energy_eV_per_atom": -1.45, "structure_is_by_analogy": true}, {"formula": "YB2", "space_group": "P6/mmm", "share_of_atoms": 0.03, "formation_energy_eV_per_atom": -0.653, "structure_is_from": "the Materials Project"}, {"formula": "Y", "share_of_atoms": 0.01}], "energy_above_that_mixture_meV_per_atom": 37}, "notes_on_the_results": {"notes": ["Through its 4 Te, Y1 shares edges with 4 Y, and corners with 12 Y (Y–Te–Y 78 to 166°). Through its 5 Te, Y2 shares edges with 8 Y, and corners with 9 Y (Y–Te–Y 72 to 174°). That count leaves out B.", "The formation energy is relative to hcp Y (ferromagnetic in r²SCAN+rVV10, unlike the real metal; the moments lower that metal by about 40 meV per Y atom), α-rhombohedral B and trigonal Te.", "No lower state came from starting with parallel spins. The first, coarse run had moments, which died in the relaxation."], "on_the_method": {"known_error": "On compounds with a large volume per atom in our tests, it missed measured formation enthalpies by 0.06 eV per atom and volumes by 1.7% on average. Its competing phases and elements may have used any of our builds. Put on one zero, their energies agreed within 0.13 meV per atom in nine of ten, but about one magnetic run in fifty ended in another state."}}, "run_times": {"relaxation_and_ground_state": ["The learned potential PET-MAD, first guess at the structure, which DFT may not use (10 atoms): 12 s on 4 vCPUs (AMD EPYC).", "r²SCAN+rVV10 single point, 2 runs (10 atoms): 13 s (160 k-points, light settings) and 21 s (32 k-points, spin-polarised) on 4 vCPUs (AMD EPYC).", "r²SCAN+rVV10 single point, 3 runs (10 atoms): from 10 s (160 k-points, spin-polarised, light settings) to 11 s (320 k-points) on 16 vCPUs (AMD EPYC), summing to 31 s.", "r²SCAN+rVV10 relaxation (10 atoms, 160 k-points, spin-polarised, 6 steps): 21 s on 16 vCPUs (AMD EPYC).", "r²SCAN+rVV10 single point with band energies (10 atoms, 160 k-points, bands at 112 k-points): 13 s on 16 vCPUs (AMD EPYC).", "r²SCAN+rVV10 single point with density of states (10 atoms, 81 k-points, 648-point k-mesh for the density of states): 11 s on 16 vCPUs (AMD EPYC).", "r²SCAN+rVV10+SOC single point with density of states (10 atoms, 81 k-points, 648-point k-mesh for the density of states): 32 s on 16 vCPUs (AMD EPYC).", "Together these used 32 vCPU-minutes."]}}